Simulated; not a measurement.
{"formula": "AgAlSe2", "space_group": "I-42d", "property": "Raman spectrum", "method": {"name": "harmonic modes at Γ, from force constants, Born charges and Raman tensors by perturbation theory in r²SCAN, with Placzek's formula for a powder's areas at 532 nm and 300 K, off resonance", "program": "The DFT code, with our own scripts for the modes, their symmetries and their areas", "known_error": "In our tests on 40 insulators, half of 110 measured Raman lines were met within 1.4%, and nine in ten within 7%; the line of largest area was the one that is measured strongest in 8 of 10 crystals (whose spectra we took from memory), and no efficiency was set against a measured one."}, "notes": ["Strongest means of largest area. Widths aren't calculated, and a narrow line may stand taller.", "Stability away from Γ wasn't calculated.", "The remaining notes are on the crystal's structure and ground state.", "r²SCAN puts Cu's and Ag's filled d levels too high, so such a compound's gap is typically 0.6 to 1.1 eV too narrow, and can close."], "caution": "Some of these results are doubtful; see the notes after them.", "structure": {"cell": {"a": 6.001, "c": 10.935}, "sites": [["Ag", "4a", 0, 0, 0], ["Al", "4b", 0, 0, 0.5], ["Se", "8d", 0.2875, 0.25, 0.125]], "relaxed_in": "r²SCAN", "starting_structure": "a measured one from the Crystallography Open Database"}, "values": {"lines_allowed_by_symmetry": 13, "strongest_line_cm-1": 174, "strongest_line_percent_of_area": 56, "strongest_line_efficiency_1e-9_per_cm_per_sr": 1200, "total_efficiency_1e-9_per_cm_per_sr": 2100, "lines": [{"frequency_cm-1": 28, "symmetry": "E", "area_percent_of_strongest": null, "kinetic_energy_and_motion": "Ag 67%, Se 31%"}, {"frequency_cm-1": 61, "symmetry": "B2", "area_percent_of_strongest": 26, "kinetic_energy_and_motion": "Ag 50%, Se 35%, Al 15%"}, {"frequency_cm-1": 92, "symmetry": "E", "area_percent_of_strongest": 10, "kinetic_energy_and_motion": "Ag 48%, Se 39%"}, {"frequency_cm-1": 148, "symmetry": "E", "area_percent_of_strongest": 19, "kinetic_energy_and_motion": "Se 71%, Ag 18%"}, {"frequency_cm-1": 152, "symmetry": "E", "area_percent_of_strongest": 12, "kinetic_energy_and_motion": "Se 69%, Ag 30%"}, {"frequency_cm-1": 152, "symmetry": "B2", "area_percent_of_strongest": 10, "kinetic_energy_and_motion": "Se 81%"}, {"frequency_cm-1": 174, "symmetry": "A1", "area_percent_of_strongest": 100, "kinetic_energy_and_motion": "Se 100%"}, {"frequency_cm-1": 332, "symmetry": "B2", "area_percent_of_strongest": "<1", "kinetic_energy_and_motion": "Al 70%, Se 30%; stretches Al–Se"}, {"frequency_cm-1": 339, "symmetry": "E", "area_percent_of_strongest": "<1", "kinetic_energy_and_motion": "Al 75%, Se 25%; stretches Al–Se"}, {"frequency_cm-1": 360, "symmetry": "E", "area_percent_of_strongest": "<1", "kinetic_energy_and_motion": "Al 88%; stretches Al–Se"}], "other_lines_cm-1": [54, 166, 355], "optical_modes_by_where_symmetry_allows_them": {"Raman": "A1 + 3B1", "Raman and infrared": "3B2 + 6E", "neither Raman nor infrared": "2A2"}, "mean_electronic_permittivity": 6.11}, "ground_state": {"method": "r²SCAN", "program": "dft", "energy_above_hull_meV_per_atom": 0, "magnetic_order": "none"}, "notes_on_the_results": {"notes": ["Of the 13 lines, 10 are described in full. What is described has about 99% of the area, and takes in every line above 50 cm⁻¹ that has 3% of the strongest one's area or more.", "Its lines under 50 cm⁻¹ aren't counted among the strongest, in the shares or in the efficiencies. They lie close to the laser's own line, and their areas go nearly as the inverse square of an unsure frequency. As calculated, and in percent of the strongest line above 50 cm⁻¹, the area is under 1 at 28 cm⁻¹.", "The Raman tensors hadn't quite settled with the k-points and the real-space grids. The DFT code bounds their error by 16% of the largest entry, and a strength goes as their square.", "With a least direct gap of only 1.79 eV in r²SCAN, the Raman strengths are rough, and in our test a gap of 1.2 eV gave ZnO the wrong strongest line. They grow fast as a gap narrows, so any error in the gap shows in them, and a laser of 2.33 eV that is near the real gap, or above it, gives other strengths, by resonance.", "Polar modes are given at their transverse frequencies, with only the Raman area that is scattered near those. Their longitudinal and oblique waves scatter at other frequencies, up to 389 cm⁻¹, and are left out of the lines, the total and the shares."]}, "run_times": {"this_property": ["r²SCAN DFPT Γ-point phonons, permittivity and Born charges with their ground state (8 atoms, 75 k-points, 672-point k-mesh for the field's response in a reduced basis): 12 min on 16 vCPUs (Intel Xeon).", "r²SCAN DFPT Raman tensors and χ⁽²⁾ with their ground state, 2 runs (8 atoms, 6×6×6 k-mesh for the field's response in a reduced basis): 6.1 min (5×5×5 k-mesh) and 8.6 min (4×4×4 k-mesh) on 16 vCPUs (AMD EPYC).", "Together these used 7.2 vCPU-hours."]}}